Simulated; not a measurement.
{"formula": "C26H42Cl4N4O", "space_group": "P1", "property": "spin–orbit splittings at the band edges", "method": {"name": "r²SCAN with spin–orbit coupling", "program": "dft", "known_error": "In our tests on 11 semiconductors with no atom heavier than tellurium, r²SCAN's split-off energies were typically 5% under the measured ones (in Carrier and Wei, arXiv:cond-mat/0403409), while its gaps are usually too narrow, and its spin splittings have had only one test against measurement (Sakano et al., arXiv:1205.3005)."}, "notes": ["The bands, and so the gap, were made self-consistent with spin–orbit coupling, with no atom moved.", "Coordinates of k are in the reciprocal axes of the conventional cell.", "The remaining notes are on the crystal's structure and ground state.", "In a crystal of molecules, the gap in r²SCAN+rVV10 was typically 35 to 45% narrower than by G₀W₀ in our tests."], "values": {"r²SCAN_gap_without_the_coupling_eV": 3.11, "r²SCAN_gap_with_the_coupling_eV": 3.1, "valence_top_at": "zone-boundary point k = (0, 0.5, −0.5)", "conduction_bottom_at": "zone-boundary point k = (0.5, 0, 0)", "valence_spin_splitting_meV": 0, "valence_spin_splitting_coefficient_α_eV_Å": "under 0.05", "conduction_spin_splitting_meV": 0, "conduction_spin_splitting_coefficient_α_eV_Å": "under 0.05"}, "structure": {"cell": {"a": 6.685, "b": 9.32, "c": 11.32, "alpha": 103.81, "beta": 91.97, "gamma": 97.9}, "sites": [["C", "1a", 0, 0, 0], ["C", "1a", -0.0257, 0.3861, 0.5194], ["C", "1a", 0.0221, 0.5169, 0.4633], ["C", "1a", 0.0584, 0.6668, 0.5571], ["C", "1a", 0.0912, 0.5071, 0.8879], ["C", "1a", 0.0828, 0.8008, 0.5002], ["C", "1a", 0.1454, 0.3077, 0.9781], ["C", "1a", 0.1223, 0.3376, 0.5825], ["C", "1a", 0.1208, 0.6862, 0.2745], ["C", "1a", 0.1549, 0.5247, 0.2607], ["C", "1a", 0.22, 0.4402, 0.9473], ["C", "1a", 0.2213, 0.7914, 0.3939], ["C", "1a", 0.4024, 0.5824, 0.4344], ["C", "1a", 0.4247, 0.7439, 0.4215], ["C", "1a", 0.5106, 0.0388, 0.057], ["C", "1a", 0.5295, 0.8743, 0.0437], ["C", "1a", 0.7303, 0.8526, 0.1028], ["C", "1a", 0.7342, 0.1844, 0.5552], ["C", "1a", 0.7858, 0.9731, 0.2222], ["C", "1a", 0.7781, 0.3087, 0.5077], ["C", "1a", 0.8018, 0.1323, 0.2044], ["C", "1a", 0.8208, 0.318, 0.8906], ["C", "1a", 0.8495, 0.0993, 0.9764], ["C", "1a", 0.9003, 0.8482, 0.0146], ["C", "1a", 0.888, 0.1396, 0.6153], ["C", "1a", 0.9437, 0.244, 0.9492], ["H", "1a", 0.0186, 0.7937, 0.0469], ["H", "1a", -0.0414, 0.6913, 0.2669], ["H", "1a", 0.0211, 0.447, 0.217], ["H", "1a", 0.0949, 0.9846, 0.9224], ["H", "1a", 0.0998, 0.057, 0.081], ["H", "1a", 0.1382, 0.608, 0.8583], ["H", "1a", 0.1428, 0.899, 0.5729], ["H", "1a", 0.1887, 0.1807, 0.6738], ["H", "1a", 0.1905, 0.6705, 0.6184], ["H", "1a", 0.1851, 0.7231, 0.1972], ["H", "1a", 0.2481, 0.2563, 0.0253], ["H", "1a", 0.2209, 0.3819, 0.3657], ["H", "1a", 0.2786, 0.391, 0.6007], ["H", "1a", 0.2513, 0.904, 0.3792], ["H", "1a", 0.2871, 0.4991, 0.2102], ["H", "1a", 0.3775, 0.4888, 0.9685], ["H", "1a", 0.4039, 0.8259, 0.0884], ["H", "1a", 0.427, 0.0822, 0.1357], ["H", "1a", 0.4248, 0.5755, 0.5285], ["H", "1a", 0.4408, 0.0582, 0.9749], ["H", "1a", 0.5029, 0.8179, 0.5048], ["H", "1a", 0.5132, 0.8129, 0.9478], ["H", "1a", 0.5095, 0.521, 0.3801], ["H", "1a", 0.5209, 0.753, 0.3465], ["H", "1a", 0.5757, 0.9217, 0.7194], ["H", "1a", 0.582, 0.1239, 0.5459], ["H", "1a", 0.6521, 0.7722, 0.7201], ["H", "1a", 0.662, 0.2764, 0.8626], ["H", "1a", 0.6847, 0.2461, 0.093], ["H", "1a", 0.6691, 0.9589, 0.2857], ["H", "1a", 0.6572, 0.3424, 0.459], ["H", "1a", 0.7061, 0.7434, 0.1243], ["H", "1a", 0.7129, 0.2, 0.2682], ["H", "1a", 0.7473, 0.0381, 0.8977], ["H", "1a", 0.7933, 0.4947, 0.8182], ["H", "1a", 0.8385, 0.778, 0.9255], ["H", "1a", 0.8682, 0.0433, 0.6541], ["H", "1a", 0.8931, 0.5147, 0.4002], ["H", "1a", 0.9298, 0.9611, 0.2649], ["H", "1a", 0.9581, 0.1878, 0.2152], ["H", "1a", 0.9285, 0.6714, 0.6133], ["H", "1a", 0.9331, 0.8179, 0.4685], ["O", "1a", 0.6956, 0.8721, 0.7085], ["N", "1a", 0.0746, 0.2184, 0.628], ["N", "1a", 0.1991, 0.4953, 0.3825], ["N", "1a", 0.713, 0.1348, 0.0817], ["N", "1a", 0.8963, 0.4446, 0.862], ["Cl", "1a", 0.3043, 0.1809, 0.3393], ["Cl", "1a", 0.3669, 0.082, 0.7617], ["Cl", "1a", 0.5582, 0.553, 0.7423], ["Cl", "1a", 0.6408, 0.457, 0.1484]], "relaxed_in": "r²SCAN+rVV10", "starting_structure": "a measured one from the Crystallography Open Database"}, "ground_state": {"method": "r²SCAN+rVV10", "program": "dft", "energy_above_hull_meV_per_atom": 144, "magnetic_order": "none"}, "notes_on_the_results": {"notes": ["Without the coupling, neither edge is a threefold level that lies clear of the other bands, so no split-off energy is given.", "Spins at the valence edge: the band's two branches lie within 1 meV of each other. Near the zone-boundary point k = (0, 0.5, −0.5) they have no splitting that is linear in k, or one with a coefficient under 0.05 eV Å. The fit gives about 0.018, which is too small to be resolved here.", "Spins at the conduction edge: the band's two branches lie within 1 meV of each other. Near the zone-boundary point k = (0.5, 0, 0) they have no splitting that is linear in k, or one with a coefficient under 0.05 eV Å.", "The remaining notes are on the crystal's structure and ground state.", "Its volume ends 6% smaller than in the measured structure from which it began. The calculation leaves out thermal and zero-point expansion."]}, "run_times": {"this_property": ["r²SCAN single point, 2 runs (77 atoms): 28 s (18 k-points) and 71 s (72 k-points) on 16 vCPUs (Intel Xeon).", "r²SCAN single point with band energies, 2 runs (77 atoms, 18 k-points): 66 s (bands at 67 k-points) and 70 s (bands at 96 k-points) on 16 vCPUs (Intel Xeon).", "r²SCAN+SOC single point with band energies (77 atoms, 18 k-points, with a search for the band edges over many further k-points): 3.3 min on 16 vCPUs (Intel Xeon).", "Together these used 1.9 vCPU-hours."]}}